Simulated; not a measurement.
{"formula": "Cu3PSe3S", "space_group": "Cm", "property": "effective masses", "method": {"name": "r²SCAN without spin–orbit coupling or phonons, as the bare bands' conductivity masses, averaged over each edge's carriers at 300 K", "program": "The DFT code and BoltzTraP2 26.3.1"}, "notes": ["A carrier's mass is the harmonic mean over directions.", "The distance to the next band is the least at one k-point, among the states within 0.1 eV of the edge.", "Coordinates of k are in the reciprocal axes of the conventional cell.", "The remaining notes are on the crystal's structure and ground state.", "r²SCAN puts Cu's and Ag's filled d levels too high, so such a compound's gap is typically 0.6 to 1.1 eV too narrow, and can close."], "caution": "Some of these results are doubtful; see the notes after them.", "values": {"electron_mass_mₑ": 0.42, "electron_masses_by_direction_mₑ": {"along b": 0.29, "at 22° from the normal to the ab plane": 0.52, "at 22° from a": 0.58}, "electron_density_of_states_mass_mₑ": 0.43, "effective_density_of_conduction_states_at_300_K_per_cm3": 7e+18, "conduction_bottom_at": "zone-boundary point k = (0, 1, 0)", "distance_to_the_next_conduction_band_eV": 0.83, "hole_mass_mₑ": 0.56, "hole_masses_by_direction_mₑ": {"at 4° from the normal to the bc plane": 0.26, "along b": 1.2, "at 4° from c": 1.4}, "hole_density_of_states_mass_mₑ": 1.2, "effective_density_of_valence_states_at_300_K_per_cm3": 3.2e+19, "valence_top_at": "Γ", "distance_to_the_next_valence_band_eV": 0.0}, "structure": {"cell": {"a": 7.631, "b": 7.695, "c": 6.525, "beta": 125.22}, "sites": [["Cu", "2a", 0, 0, 0], ["Cu", "4b", 0.0212, 0.2647, 0.5258], ["P", "2a", 0.5214, 0, 0.0083], ["Se", "2a", 0.1549, 0, 0.7592], ["Se", "4b", 0.1386, 0.2603, 0.2569], ["S", "2a", 0.6314, 0, 0.7751]], "relaxed_in": "r²SCAN", "starting_structure": "a calculated one from the Open Quantum Materials Database"}, "ground_state": {"method": "r²SCAN", "program": "dft", "energy_above_hull_meV_per_atom": 11, "magnetic_order": "none"}, "notes_on_the_results": {"notes": ["The gap of these bands, 0.43 eV, is well under HSE06's with spin–orbit coupling, 1.11, so a light band's mass is probably too light.", "The remaining notes are on the crystal's structure and ground state.", "The crystal lies 11 meV per atom above another structure of this formula, one from our own calculations in space group Pmn2_1."], "on_the_method": {"known_error": "These bands' gap is far from HSE06's, which our tests don't cover, and a light band's mass can then be off by a factor of two or more."}}, "run_times": {"this_property": ["r²SCAN single point with band energies, 2 runs (8 atoms, 128 k-points): 16 s (bands at 1 k-point) and 35 s (bands at 109 k-points) on 4 vCPUs (AMD EPYC).", "r²SCAN single point with band energies, 4 runs (8 atoms, 128 k-points): from 14 s (bands at 296 k-points) to 33 s (bands at 266 k-points) on 16 vCPUs, summing to 87 s.", "BoltzTraP2, band interpolation and Boltzmann transport (8 atoms, 4 bands, 635 irreducible k-points): 6 s on 4 vCPUs (Intel Xeon).", "Together these used 27 vCPU-minutes."]}}